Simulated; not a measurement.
{"formula": "SrMg11Au", "space_group": "C2/m", "property": "Mössbauer parameters", "of": {"nucleus": "197Au"}, "method": {"name": "r²SCAN", "program": "dft", "known_error": "Those of linear gold(I) were 11 to 38% too small, and those of square-planar gold(III) up to 1.9 mm/s off, most of all where the measured one is near zero."}, "notes": ["Spin–orbit coupling is left out, which can move the gradients at and beside Au. In our tests it moved some heavy elements' by next to nothing, and Bi's in Bi₂Se₃ by over half.", "The line was fitted to shifts from −1.47 to +2.45 mm/s, so one outside that range may be further off."], "structure": {"cell": {"a": 5.771, "b": 14.554, "c": 7.779, "beta": 110.43}, "sites": [["Sr", "2a", 0, 0, 0], ["Mg", "2c", 0, 0, 0.5], ["Mg", "4e", 0.25, 0.25, 0], ["Mg", "8j", 0.1004, 0.3937, 0.2261], ["Mg", "8j", 0.1827, 0.1728, 0.3602], ["Au", "2d", 0, 0.5, 0.5]], "relaxed_in": "r²SCAN", "starting_structure": "a calculated one from the Alexandria database"}, "values": {"sites": {"Au": {"isomer_shift_mm_per_s": null, "quadrupole_splitting_mm_per_s": -0.26, "Vzz_1e21_V_per_m2": -2.47, "asymmetry": 0.16, "Vzz_axis": "at 42° to its shortest bond (to Mg)"}}}, "ground_state": {"method": "r²SCAN", "program": "dft", "energy_above_hull_meV_per_atom": 24, "magnetic_order": "none"}, "notes_on_the_results": {"notes": ["The parameters are for atoms at rest. Velocities are for the γ ray of 77.3 keV. The splitting has the sign of eQVzz, for the ground level's tabulated quadrupole moment Q of +547 mb (Stone, IAEA, INDC(NDS)-0833, 2021).", "At Au the isomer shift comes out as +4.08 mm/s.", "At Au, a coarser mesh of k-points changes the quadrupole splitting by 0.04 mm/s.", "By Löwdin's projections in the DFT code, Au's d orbitals hold 9.81 electrons, and dxy + dx²−y² − (dxz + dyz)/2 − dz² is 0.00, with z along the axis of Vzz. These counts move charge from anions to cations, so they compare only between sites with like neighbours, and to about 0.03 electron. A positive imbalance makes Vzz more positive, but uneven p orbitals, which aren't counted, often outweigh it.", "The isomer shift is against a source in Pt, from the density at the nucleus by a straight line that is fitted to the measured shifts of 12 sites. It misses those by nearly a fifth of their range, so the shift isn't given as a value."]}, "run_times": {"this_property": ["r²SCAN single point with electric field gradients (13 atoms, 768 k-points): 56 s on 16 vCPUs (Intel Xeon).", "r²SCAN single point with electric field gradients on a coarser k-mesh as a check (13 atoms, 375 k-points): 2.6 min on 4 vCPUs (Intel Xeon).", "r²SCAN single point (13 atoms, 375 k-points): 21 s on 16 vCPUs (AMD EPYC).", "Together these used 31 vCPU-minutes."]}}